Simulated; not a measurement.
{"formula": "Sc2AgGa9", "space_group": "P4/mmm", "property": "electric field gradients and quadrupole couplings", "method": {"name": "r²SCAN", "program": "dft", "known_error": "In our tests on 74 crystals, 83 quadrupole couplings of various elements lay typically 10% from the measured ones, and within 25% four times in five, though small ones can be far off."}, "notes": ["The gradients are for atoms at rest. Vzz is the tensor's principal value of largest size. A coupling is the size of eQVzz/h, for the isotope's tabulated quadrupole moment Q (Stone, IAEA, INDC(NDS)-0833, 2021). A site's number counts its element's sites in the structure's order."], "caution": "Some of these results are doubtful; see the notes after them.", "structure": {"cell": {"a": 4.088, "c": 12.3}, "sites": [["Sc", "2g", 0, 0, 0.3334], ["Ag", "1a", 0, 0, 0], ["Ga", "1c", 0.5, 0.5, 0], ["Ga", "2e", 0, 0.5, 0.5], ["Ga", "2h", 0.5, 0.5, 0.3403], ["Ga", "4i", 0, 0.5, 0.1625]], "relaxed_in": "r²SCAN", "starting_structure": "a calculated one from the Alexandria database"}, "values": {"sites": {"Sc": {"Vzz_1e21_V_per_m2": -0.17, "asymmetry": 0.0, "isotope": "45Sc", "quadrupole_coupling_size_MHz": 0.918, "highest_NQR_line_MHz": 0.197}, "Ag": {"Vzz_1e21_V_per_m2": 1.4, "asymmetry": 0.0}, "Ga1": {"Vzz_1e21_V_per_m2": -2.56, "asymmetry": 0.0, "Vzz_axis": "along c", "isotope": "69Ga", "quadrupole_coupling_size_MHz": 10.6, "highest_NQR_line_MHz": 5.3}, "Ga2": {"Vzz_1e21_V_per_m2": 5.67, "asymmetry": 0.22, "Vzz_axis": "at right angles to c", "isotope": "69Ga", "quadrupole_coupling_size_MHz": 23.5, "highest_NQR_line_MHz": 11.8}, "Ga3": {"Vzz_1e21_V_per_m2": 7.12, "asymmetry": 0.0, "Vzz_axis": "along c", "isotope": "69Ga", "quadrupole_coupling_size_MHz": 29.4, "highest_NQR_line_MHz": 14.7}, "Ga4": {"Vzz_1e21_V_per_m2": 2.76, "asymmetry": 0.69, "Vzz_axis": "at right angles to c", "isotope": "69Ga", "quadrupole_coupling_size_MHz": 11.4, "highest_NQR_line_MHz": 6.15}}}, "ground_state": {"method": "r²SCAN", "program": "dft", "energy_above_hull_meV_per_atom": 76, "magnetic_order": "none"}, "notes_on_the_results": {"notes": ["At Ga1, a coarser mesh of k-points changes the gradient by 6%.", "At Ga4, a coarser mesh of k-points changes the gradient by 7%.", "By Löwdin's projections, Ga2's p orbital along the axis of Vzz holds 0.61 electrons, and the two across it 0.77 each on average; Ga3's p orbital along the axis of Vzz holds 0.57 electrons, and the two across it 0.76 each on average; Ga4's p orbital along the axis of Vzz holds 0.61 electrons, and the two across it 0.73 each on average. These counts move charge from anions to cations, so they compare only between sites with like neighbours, and to about 0.03 electron. In our tests an imbalance of under 0.2 electron followed the gradient poorly.", "At Sc and Ag, a coarser mesh of k-points may change the gradient by up to a quarter, or by 0.04 × 10²¹ V/m² where it is small."]}, "run_times": {"this_property": ["r²SCAN single point with electric field gradients (12 atoms, 968 k-points): 11 s on 16 vCPUs (AMD EPYC).", "r²SCAN single point with electric field gradients (12 atoms, 432 k-points): 26 s on 4 vCPUs (AMD EPYC).", "r²SCAN single point (12 atoms, 432 k-points): 30 s on 4 vCPUs (AMD EPYC).", "Together these used 6.7 vCPU-minutes."]}}